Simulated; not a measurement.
{"material": "amorphous Al₇₀La₃₀ oxide", "family": "amorphous high-κ oxides", "design": {"base": "Al", "second": "La", "second_percent": 30, "third": null, "third_percent": 0, "fourth": null, "fourth_percent": 0, "nitrogen": 0}, "nominal_atomic_percent": {"Al": 28.0, "La": 12.0, "O": 60.0}, "method": "One cell of this glass, which learned potentials quenched from the melt and DFT then relaxed. One cell's values scatter about the glass's. Springs kept the hot anions from pairing. So fast a quench leaves more disorder than a real glass has, and the composition may really crystallise or unmix. VASP then calculated the cells in r²SCAN+rVV10 at one k-point, without spin. A cell counts as relaxed if no force is over 0.15 eV/Å. A learned potential proposes how the ions follow a strain or a field, and directions in which it slides are pinned. That can leave one cell's modulus a fifth too high. The moduli are Voigt's averages, an upper bound. Neighbours are counted within 1.32 times the cation's usual distance to its three nearest anions, and their means are over the cations. The mean bond length averages each kind of bond's median. The formation energy is from the elements' crystals and molecules, whose runs had their own cutoff and k-meshes, with no correction. The electrons' responses are plain r²SCAN's. The spectrum is of independent electrons on a finer mesh, with the empty bands raised by HSE06's shift. Tauc's line is fitted where α is 30,000 to 200,000 per cm, and no gap is given where it ends well below the cells' lowest transitions. The index is at 633 nm, from ε∞ in a finite field, with that spectrum's dispersion.", "check_against_measurements": {"summary": "Against measurements on dense films and bulk glasses of oxides and oxynitrides, this method's mean error, and its root-mean-square error in a change, were: density 1% low and 5% (45 cases); Young's modulus 18% low and 21% (29 cases); index 1% high and 3% (34 cases); dielectric constant κ 3% low and 37% (76 cases); Tauc gap 13% low and 23% (31 cases, and 1 with no value). Over amorphous materials of all sorts, they were 1% high and 2% for 50 bond lengths, and 1% high and 13% for 53 coordination numbers. No formation energy or thermal conductivity was compared.", "properties": {"density": {"bar": "met", "least_change_taken_as_resolved": "12%"}, "Young's modulus": {"bar": "missed, with an error in a change of 21% (23% among films), against a bar of 11% and 64% for predicting no change", "least_change_taken_as_resolved": "26%"}, "refractive index": {"bar": "missed, with an error in a change of 4.1% among films, against a bar of 3.5% and 19% for predicting no change", "least_change_taken_as_resolved": "7%"}, "dielectric constant κ": {"bar": "missed, with an error in a change of 37% (45% among films), against a bar of 15% and 90% for predicting no change", "least_change_taken_as_resolved": "57%"}, "Tauc gap": {"bar": "missed, with an error in a change of 23%, against a bar of 9% and 39% for predicting no change", "least_change_taken_as_resolved": "26%"}, "mean bond length": {"bar": "missed, with an error in a change of 2.7% among films, against a bar of 2% and 22% for predicting no change", "least_change_taken_as_resolved": "4%"}, "mean coordination number": {"bar": "missed, with an error in a change of 13% (15% among films), against a bar of 10% and 69% for predicting no change", "least_change_taken_as_resolved": "17%"}}}, "known_limit": "In the comparison with measurements, five of nine films with much La or Zr had a calculated κ of 1.6 to 1.8 times the measured one, though two of LaLuO₃ had a third too little. So a rise in κ that comes from adding either may not be real.", "atoms_in_the_cell": {"Al": 28, "La": 12, "O": 60}, "density_g_per_cm3": 4.296, "youngs_modulus_gpa": 101.335, "mean_coordination": 5.175, "mean_bond_length_angstrom": 2.094, "formation_energy_ev_per_atom": -3.402, "bulk_modulus_gpa": 73.523, "shear_modulus_gpa": 39.887, "failures": [], "structure_from_the_learned_potential": {"cubic_cell_side_angstrom": 10.961, "positions_angstrom": {"Al": [[5.746, 7.626, 7.752], [0.212, 0.808, 8.29], [8.445, 9.091, 4.452], [2.058, 5.647, 7.884], [3.236, 8.078, 9.52], [8.42, 10.008, 10.495], [4.074, 9.973, 7.605], [10.78, 3.071, 2.616], [10.854, 5.36, 0.615], [9.625, 1.757, 10.71], [3.704, 1.75, 10.864], [9.284, 5.73, 3.592], [9.368, 7.644, 1.369], [1.517, 3.0, 9.429], [6.66, 1.39, 10.824], [3.084, 8.953, 4.787], [5.345, 2.951, 2.252], [9.517, 1.656, 5.441], [0.211, 10.219, 5.922], [8.244, 6.609, 6.575], [7.583, 3.775, 5.76], [4.421, 3.302, 5.075], [2.34, 3.735, 0.958], [2.602, 1.244, 6.54], [0.22, 7.044, 5.959], [0.175, 9.392, 3.266], [7.548, 9.476, 7.581], [3.816, 6.291, 5.926]], "La": [[2.564, 1.112, 3.28], [10.467, 8.086, 8.969], [1.691, 10.264, 0.1], [5.204, 3.731, 8.494], [4.609, 6.056, 0.368], [1.946, 6.042, 3.449], [8.724, 0.537, 2.554], [7.811, 4.348, 0.871], [5.989, 0.318, 5.137], [6.08, 6.386, 3.792], [9.56, 4.226, 8.364], [5.17, 9.575, 1.683]], "O": [[3.317, 8.272, 0.318], [0.9, 10.633, 2.313], [9.693, 2.479, 1.349], [9.96, 6.38, 7.141], [4.063, 4.95, 4.673], [10.69, 6.335, 4.442], [9.575, 8.822, 2.654], [8.82, 8.362, 10.85], [1.834, 6.32, 6.184], [8.248, 7.353, 4.941], [10.448, 2.038, 3.982], [5.511, 6.808, 6.248], [0.881, 4.063, 10.949], [10.368, 4.784, 2.36], [3.212, 9.768, 9.08], [1.786, 10.927, 5.557], [3.681, 0.271, 1.013], [10.383, 0.656, 6.7], [7.582, 7.692, 7.809], [9.478, 5.309, 10.472], [4.753, 7.258, 9.12], [3.699, 5.22, 7.441], [2.909, 2.502, 5.404], [10.06, 10.138, 4.532], [8.568, 10.101, 8.78], [7.599, 5.048, 7.029], [4.054, 10.168, 3.876], [0.391, 10.212, 9.038], [1.421, 8.521, 4.129], [7.164, 9.854, 3.408], [1.859, 7.068, 8.965], [7.81, 9.879, 5.947], [3.471, 8.778, 6.485], [2.697, 5.388, 1.458], [0.037, 8.655, 6.648], [5.205, 1.682, 9.939], [9.64, 0.091, 0.255], [5.646, 7.409, 1.837], [8.384, 6.443, 2.221], [4.201, 0.604, 6.903], [5.784, 9.459, 7.73], [3.871, 2.842, 1.326], [5.825, 4.623, 2.201], [8.034, 2.282, 10.138], [3.724, 7.338, 4.322], [6.95, 10.644, 0.246], [8.055, 4.649, 4.291], [1.733, 1.682, 7.985], [1.923, 1.631, 10.666], [1.546, 3.107, 2.466], [3.233, 3.563, 9.923], [0.973, 4.347, 8.287], [0.052, 7.076, 0.967], [10.616, 2.148, 9.323], [8.998, 2.967, 6.452], [4.914, 2.192, 3.752], [7.958, 1.397, 4.61], [6.26, 4.742, 10.198], [6.673, 2.054, 1.523], [5.92, 3.136, 6.039]]}}, "structure_relaxed_by_dft": {"cubic_cell_side_angstrom": 10.935, "positions_angstrom": {"Al": [[5.745, 7.606, 7.742], [0.202, 0.756, 8.294], [8.438, 9.046, 4.397], [2.07, 5.605, 7.874], [3.207, 8.051, 9.496], [8.372, 10.01, 10.455], [4.076, 9.952, 7.592], [10.753, 3.113, 2.607], [10.876, 5.403, 0.589], [9.606, 1.765, 10.691], [3.692, 1.765, 10.834], [9.247, 5.764, 3.623], [9.318, 7.638, 1.349], [1.488, 2.973, 9.404], [6.643, 1.417, 10.781], [3.074, 8.929, 4.766], [5.333, 2.95, 2.246], [9.52, 1.638, 5.438], [0.217, 10.17, 5.903], [8.223, 6.57, 6.559], [7.58, 3.72, 5.733], [4.42, 3.277, 5.078], [2.316, 3.725, 0.91], [2.591, 1.231, 6.528], [0.238, 7.016, 5.969], [0.171, 9.364, 3.258], [7.545, 9.455, 7.551], [3.826, 6.286, 5.916]], "La": [[2.548, 1.14, 3.268], [10.389, 8.012, 8.993], [1.703, 10.218, 0.127], [5.243, 3.725, 8.465], [4.586, 6.027, 0.367], [1.949, 5.958, 3.466], [8.718, 0.576, 2.564], [7.826, 4.367, 0.885], [5.971, 0.279, 5.131], [6.067, 6.372, 3.776], [9.544, 4.2, 8.345], [5.162, 9.554, 1.656]], "O": [[3.277, 8.277, 0.321], [0.876, 10.623, 2.317], [9.67, 2.51, 1.345], [9.939, 6.346, 7.137], [4.087, 4.931, 4.672], [10.7, 6.274, 4.458], [9.539, 8.77, 2.679], [8.733, 8.363, 10.825], [1.858, 6.306, 6.193], [8.28, 7.284, 4.894], [10.422, 2.061, 3.965], [5.534, 6.801, 6.222], [0.831, 4.034, 10.902], [10.349, 4.83, 2.333], [3.189, 9.741, 9.05], [1.789, 10.889, 5.536], [3.687, 0.298, 1.022], [10.369, 0.628, 6.695], [7.586, 7.67, 7.79], [9.481, 5.381, 10.413], [4.736, 7.244, 9.105], [3.721, 5.196, 7.429], [2.892, 2.506, 5.406], [10.032, 10.128, 4.52], [8.545, 10.123, 8.743], [7.578, 5.002, 7.005], [4.043, 10.142, 3.848], [0.36, 10.145, 9.084], [1.406, 8.497, 4.136], [7.14, 9.835, 3.378], [1.84, 7.013, 8.966], [7.786, 9.794, 5.898], [3.504, 8.751, 6.459], [2.607, 5.404, 1.4], [0.019, 8.622, 6.648], [5.186, 1.702, 9.895], [9.58, 0.107, 0.279], [5.613, 7.387, 1.823], [8.355, 6.433, 2.216], [4.2, 0.604, 6.877], [5.783, 9.442, 7.726], [3.858, 2.861, 1.325], [5.813, 4.622, 2.192], [8.024, 2.305, 10.097], [3.712, 7.309, 4.307], [6.896, 10.642, 0.211], [8.043, 4.616, 4.269], [1.732, 1.628, 7.991], [1.905, 1.646, 10.686], [1.547, 3.153, 2.468], [3.204, 3.567, 9.919], [0.978, 4.299, 8.238], [0.036, 7.14, 0.889], [10.597, 2.12, 9.302], [8.991, 2.935, 6.459], [4.901, 2.182, 3.744], [7.936, 1.414, 4.631], [6.264, 4.735, 10.179], [6.667, 2.066, 1.511], [5.913, 3.09, 6.044]]}}, "run_times": ["melt and quench on the learned potential PET-MAD-S 1.6 (with VASP's single points, to correct its pressure), 6 runs (100 atoms): 3,634 to 8,168 s each on 4 vCPUs (AMD EPYC, Intel Xeon).", "r²SCAN+rVV10 relaxation in VASP, 6 runs (100 atoms): 486 to 1,492 s each on 16 vCPUs (AMD EPYC).", "r²SCAN response to a field in VASP, 4 runs (100 atoms): 1,799 to 2,536 s each on 16 vCPUs (AMD EPYC).", "r²SCAN+rVV10 force constants in VASP, 4 runs (100 atoms): 505 to 909 s each on 16 vCPUs (AMD EPYC).", "r²SCAN+rVV10 elastic constants in VASP, 5 runs (100 atoms): 1,264 to 2,963 s each on 16 vCPUs (AMD EPYC, Intel Xeon).", "HSE06 levels in VASP, 4 runs (100 atoms): 144 to 314 s each on 16 vCPUs (AMD EPYC, Intel Xeon).", "r²SCAN optical spectrum in VASP, 4 runs (100 atoms): 649 to 874 s each on 16 vCPUs (AMD EPYC, Intel Xeon).", "r²SCAN+rVV10 elastic constants in VASP, with no result: 1,528 s on 16 vCPUs (AMD EPYC)."]}